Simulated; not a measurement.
{"formula": "Ba3ZrOs2O9", "space_group": "P6_3/mmc", "property": "Bader charges", "method": {"name": "r²SCAN, with Bader's analysis of the density", "program": "our DFT code", "known_error": "In our tests on over 100 crystals, our DFT code's and VASP's mean charges of an element differed by 0.01 e in the median, and by about 0.3 e at most, in perchlorates, where our DFT code's match a calculation with all the electrons."}, "notes": ["Sites are numbered by element in the order of the structure's list, and are given only where an element's atoms differ by 0.05 e or more.", "A Bader charge is not an oxidation state: in a salt it's usually smaller, and in an alloy it also counts how the atoms share the space.", "Our own script averages the atoms' charges, and gives any maximum of the density on a bond between two like atoms of a non-metal or metalloid to those atoms.", "Electrons between the atoms, as in an electride, count as an atom's unless the density has a maximum there.", "The values leave out spin–orbit coupling.", "The remaining notes are on the crystal's structure and ground state.", "Without a U, r²SCAN can turn an insulating oxide or halide with moments into a metal.", "The magnetic orders were compared without spin–orbit coupling, which is strong on Os, and can change which is lowest.", "r²SCAN can give a metal moments that are too large, or that the real one lacks, and can choose the wrong order."], "caution": "The crystal's structure or ground state is in some doubt; see the notes after the results.", "values": {"mean_charges_e": {"Ba": 1.6, "Zr": 2.57, "Os": 1.9, "O": -1.24}, "charges_of_unlike_sites_e": {"O1": -1.16, "O2": -1.28}, "mean_basin_volumes_Å3": {"Ba": 21.8, "Zr": 10.0, "Os": 11.3, "O": 12.4}}, "structure": {"cell": {"a": 5.815, "c": 14.321}, "sites": [["Ba", "2b", 0, 0, 0.25], ["Ba", "4f", "1/3", "2/3", 0.0953], ["Zr", "2a", 0, 0, 0], ["Os", "4f", "1/3", "2/3", 0.6629], ["O", "6h", 0.5073, 0.0146, 0.25], ["O", "12k", 0.1705, 0.341, 0.5834]], "relaxed_in": "r²SCAN", "starting_structure": "a guess, made by putting other elements into another crystal's structure, and relaxing or resizing it with learned potentials"}, "ground_state": {"method": "r²SCAN", "program": "our DFT code", "energy_above_hull_meV_per_atom": 12, "magnetic_order": "antiferromagnetic", "kind_of_order_is_decided_in_this_method": false}, "notes_on_the_results": {"notes": ["The remaining notes are on the crystal's structure and ground state.", "The magnetic order is undecided, since the lowest states are too close to rank with confidence.", "The Os ions lie on a symmetry axis and, by a rough count from the net moment, may have their d level partly filled. Uniform strains that split it led to no clearly lower state, but no run started from a Jahn–Teller distortion that alternates from ion to ion. So r²SCAN could have missed a gap that needs such a distortion, or an order of the orbitals or charges.", "Spin–orbit coupling takes the ground state's density of states at the Fermi level from 0.45 to 0.30 per eV per atom.", "By the formula's charges, its Os has four 5d electrons, and in an octahedron spin–orbit coupling usually leaves such an ion with no moment (J = 0). So the real crystal may well have no moments on Os, and no order of them. In our tests K₂OsBr₆ and Ba₂YIrO₆ kept their moments even with the coupling, though both are really non-magnetic (Warzanowski et al., doi:10.1103/PhysRevB.108.125120, 2023; and Hammerath et al., arXiv:1707.06027, 2017)."]}, "run_times": {"this_property": ["Our DFT code, r²SCAN single point with Bader charges (30 atoms, 400 k-points, spin-polarised): 62 s on 16 vCPUs (AMD EPYC)."]}}